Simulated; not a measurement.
{"formula": "FrRbAs3", "space_group": "Fmmm", "property": "electric field gradients and quadrupole couplings", "method": {"name": "r²SCAN+rVV10", "program": "dft", "known_error": "In our tests on 74 crystals, 83 quadrupole couplings of various elements lay typically 10% from the measured ones, and within 25% four times in five, though small ones can be far off."}, "notes": ["The gradients are for atoms at rest. Vzz is the tensor's principal value of largest size. A coupling is the size of eQVzz/h, for the isotope's tabulated quadrupole moment Q (Stone, IAEA, INDC(NDS)-0833, 2021). A site's number counts its element's sites in the structure's order.", "We haven't compared a gradient at Fr with measurement, so the known error doesn't cover it.", "The values leave out spin–orbit coupling.", "The remaining notes are on the crystal's structure and ground state.", "Nearly all the compounds of Fr from which the hull is built are copies of like elements' compounds, so a missing competing phase is likelier than usual."], "caution": "The crystal's structure or ground state is in some doubt; see the notes after the results.", "structure": {"cell": {"a": 8.967, "b": 10.33, "c": 16.293}, "sites": [["Fr", "8f", 0.25, 0.25, 0.25], ["Rb", "8h", 0, 0.2402, 0], ["As", "8i", 0, 0, 0.3545], ["As", "16n", 0.2316, 0, 0.4268]], "relaxed_in": "r²SCAN+rVV10", "starting_structure": "a guess, made by putting other elements into another crystal's structure, with its cell estimated from like compounds, by learned potentials and a fit to DFT's volumes"}, "values": {"sites": {"Fr": {"Vzz_1e21_V_per_m2": 14.8, "asymmetry": 0.47}, "Rb": {"Vzz_1e21_V_per_m2": 3.18, "asymmetry": 0.02, "isotope": "87Rb", "quadrupole_coupling_size_MHz": 10.3, "highest_NQR_line_MHz": 5.14}, "As1": {"Vzz_1e21_V_per_m2": -19.4, "asymmetry": 0.61, "Vzz_axis": "along b", "isotope": "75As", "quadrupole_coupling_size_MHz": 146, "highest_NQR_line_MHz": 77.5}, "As2": {"Vzz_1e21_V_per_m2": -20.0, "asymmetry": 0.57, "Vzz_axis": "along b", "isotope": "75As", "quadrupole_coupling_size_MHz": 151, "highest_NQR_line_MHz": 79.3}}}, "ground_state": {"method": "r²SCAN+rVV10", "program": "dft", "energy_above_hull_meV_per_atom": 1, "magnetic_order": "none"}, "notes_on_the_results": {"notes": ["By Löwdin's projections, As1's p orbital along the axis of Vzz holds 1.56 electrons, and the two across it 1.10 each on average; As2's p orbital along the axis of Vzz holds 1.55 electrons, and the two across it 1.08 each on average. These counts move charge from anions to cations, so they compare only between sites with like neighbours, and to about 0.03 electron. In our tests such counts followed large changes of a gradient, but not always those of about 10%.", "The remaining notes are on the crystal's structure and ground state.", "At its size, the gap in r²SCAN+rVV10 is typically 20 to 40% too narrow, by our tests, and can be under half the real one."]}, "run_times": {"this_property": ["r²SCAN+rVV10 single point with electric field gradients (10 atoms, 128 k-points): 60 s on 4 vCPUs (Intel Xeon).", "r²SCAN+rVV10 single point (10 atoms, 128 k-points): 72 s on 4 vCPUs (Intel Xeon).", "Together these used 8.8 vCPU-minutes."]}}